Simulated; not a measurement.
{"formula": "Bi3TiSbO9", "space_group": "P2_1", "property": "refractive index and optical absorption", "method": {"name": "r²SCAN with spin–orbit coupling, by independent particles, with the shift that would give HSE06's gap without the coupling, and without excitons, local fields or phonons", "program": "dft", "known_error": "In our tests it missed 15 measured gaps of compounds of Tl, Pb or Bi by 0.4 eV on average, mostly too low, and eight refractive indices were 4% too high."}, "notes": ["Each transition is smeared by 0.1 eV, which limits how well an onset is placed.", "The onsets share the error of HSE06's gap. In our tests on 35 oxides of early transition metals to which it gave over 4 eV, HSE06's gap was always wider than the measured one, mostly an edge of absorption, by 1.0 eV on average.", "The remaining notes are on the crystal's structure and ground state.", "With spin–orbit coupling a gap in r²SCAN is usually too narrow, so it needn't be nearer the real one than the gap without."], "structure": {"cell": {"a": 5.4, "b": 5.434, "c": 12.973, "beta": 101.4}, "sites": [["Bi", "2a", 0.0239, 0, 0.1008], ["Bi", "2a", 0.2469, 0.9896, 0.492], ["Bi", "2a", 0.4333, 0.008, 0.8992], ["Ti", "2a", 0.1602, 0.4402, 0.3179], ["Sb", "2a", 0.333, 0.4313, 0.6692], ["O", "2a", 0.0296, 0.2045, 0.632], ["O", "2a", 0.0315, 0.4368, 0.1838], ["O", "2a", 0.0887, 0.7047, 0.6287], ["O", "2a", 0.2401, 0.2324, 0.9987], ["O", "2a", 0.2579, 0.7311, 0.9997], ["O", "2a", 0.3252, 0.4037, 0.5105], ["O", "2a", 0.349, 0.4328, 0.8182], ["O", "2a", 0.3604, 0.1274, 0.333], ["O", "2a", 0.4618, 0.6231, 0.3266]], "relaxed_in": "r²SCAN", "starting_structure": "a guess, made by putting other elements into another crystal's structure, and relaxing or resizing it with learned potentials"}, "values": {"refractive_index_at_long_wavelengths": 2.32, "electronic_permittivity": 5.38, "refractive_index_at_589_nm": 2.4, "refractive_index_at_589_nm_by_polarisation": {"along c": 2.38, "along b": 2.4, "perpendicular to the bc plane": 2.43}, "birefringence_at_long_wavelengths": 0.044, "birefringence_at_589_nm": 0.052, "abbe_number": 22, "onset_of_direct_absorption_at_1_per_μm_eV": 4.2, "onset_above_band_gap_eV": 0.23, "onset_of_direct_absorption_at_10_per_μm_eV": 4.42, "direct_absorption_at_589_nm_per_μm": 0, "efficiency_of_an_ideal_solar_cell_0.5_μm_thick_by_direct_absorption_percent": 0.0}, "ground_state": {"method": "r²SCAN", "program": "dft", "energy_above_hull_meV_per_atom": 5, "magnetic_order": "none"}, "notes_on_the_results": {"notes": ["Every transition is moved up by 0.98 eV, which without the coupling would make the least direct gap 4.42 eV, as in HSE06. The coupling narrows r²SCAN's least direct gap by 0.26 eV, to 3.19 eV, which the shift makes 4.17 eV. It narrows r²SCAN's band gap by 0.36 eV, and the same change turns the 4.33 eV in HSE06 into 3.97 eV.", "Some polarisation reaches 1 per μm at 4.17 eV, and at 4.26 eV all of them do, a spread of 0.09 eV. The first polarisation lies at 3° from c and the last perpendicular to the bc plane, 85° apart.", "Up to 11 eV, the mean ε₂, smoothed, has peaks of 7.8 at 5.9 eV and 7.5 at 8.7 eV.", "Without the coupling, by the same functional and shift, absorption would reach 1 per μm at 4.42 eV, which is 0.09 eV above its band gap of 4.33 eV; the index at 589 nm would be 2.35; the Abbe number would be 25.2; a film's efficiency would be 0.0%.", "HSE06's own gap with the coupling is 3.81 eV, where this spectrum takes 3.97.", "The remaining notes are on the crystal's structure and ground state.", "Without spin–orbit coupling, a wide gap in r²SCAN of an oxide of Bi is typically within about 10% of the measured edge of absorption."]}, "run_times": {"this_property": ["r²SCAN single point (28 atoms, 30 k-points): 39 s on 4 vCPUs (AMD EPYC).", "HSE06 single point with band energies (28 atoms, 18 k-points, bands at 11 k-points): 1.8 min on 16 vCPUs (AMD EPYC).", "r²SCAN+SOC single point with band energies (28 atoms, 30 k-points, with a search for the band edges over many further k-points): 46 s on 16 vCPUs (AMD EPYC).", "r²SCAN+SOC single point with independent-particle optics (28 atoms, 60 k-points, 480-point k-mesh for the optics, 184 empty bands): 42 min on 32 vCPUs (AMD EPYC).", "r²SCAN single point with independent-particle optics (28 atoms, 60 k-points, 480-point k-mesh for the optics, 92 empty bands): 6.4 min on 16 vCPUs (AMD EPYC).", "r²SCAN single point with independent-particle optics (28 atoms, 50 k-points, 92 empty bands): 20 min on 4 vCPUs (AMD EPYC).", "Together these used 26 vCPU-hours."]}}